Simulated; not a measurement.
{"property": "adsorption energy", "adsorbate": "SiMe3(OEt)", "adsorbate_name": "ethoxytrimethylsilane", "adsorbate_formula": "C5H14OSi", "surface": "Ru(0001), with a quarter layer of O in hcp hollows (2×2)", "series": ["Adsorption of trimethylsilyl compounds, Me3SiX, on Ru(0001), with a quarter layer of O in hcp hollows (2×2), changing the group X", "Adsorption of SiMe3(OEt) on the metals, nitrides and oxides that meet in selective deposition, changing the surface", "Adsorption of SiMe3(OEt) on Ru(0001), changing how the surface is ended"], "definition": "The energy of the slab with one adsorbate, less those of the relaxed clean slab and the free adsorbate, so that a negative one means binding. It has no zero-point, thermal or spin–orbit term.", "method": "Plane-wave PAW DFT, with a dipole correction and Gaussian smearing of 0.2 eV, extrapolated to none. r²SCAN+rVV10 relaxed the slabs at a cutoff of 570 eV with a shifted 2×2 mesh, and their energies are single points with a shifted 3×3 mesh. rev-vdW-DF2 and vdW-DF2 each relaxed the lowest structure and its references again, with no search of its own (so a looser form may be lower in it) and with the slab scaled to its own lattice, at 510 eV (570 for vdW-DF2). The free adsorbate is in a box, at Γ with 0.01 eV of smearing, relaxed from a conformer that the learned potential OrbMol chose. The DFT code's cutoffs are the middle of a smooth edge, and its single points have its search for lower electronic states. The slab's runs have no spin.", "slab": "The slab was cut from the bulk crystal, with 4 atomic layers. The lowest 2 are held at the bulk's places. Its cell has 64 Ru and 4 O, and one adsorbate on one side, which is 0.99 per nm².", "search": "The learned potential PET-MAD with D3 and another learned potential proposed poses from 240 starts and 48 further moves. DFT took a few steps in 10 trials, and went on to relax 5. The search was for the whole molecule, and didn't look for its reactions, whose products may lie much lower. Starts were put in contact, so a barrier may lie between the gas and a structure here.", "known_errors": "This sort of face wasn't checked against measurements. On others r²SCAN+rVV10 mostly bound small adsorbates too strongly, with mean errors of 23% for atoms, radicals and CO on bare metals, 31% for other molecules there and 41% on bare conducting compounds. Against the RPA on its own structures, on Cu, Ru, Mo and TiN, r²SCAN+rVV10 bound molecules more strongly by 0.42 eV on average (44%, in 38 cases), and atoms and radicals by 0.45 eV (12%, in 17). rev-vdW-DF2 did so by 21% and 13%. In 70 random cases, two searches that were at least as thorough as this one differed by over 0.05 eV in five (by up to 1.2 eV, or about 50%), and in a sixth only one of them found a minimum with the molecule whole. So a lower structure is missed in a few per cent or more. In 25 cases, 1.3 to 2 times the area moved the energy by 0.02 eV on average (1%), and 0.19 at most. On ten metallic faces two more held layers moved CO's and O's energies by 0.06 eV on average (2%), and by 0.13 at most.", "adsorption_energy_eV": {"r²SCAN+rVV10": -1.1, "rev-vdW-DF2": -0.84, "vdW-DF2": -0.67}, "agreement": "The 3 functionals agree on the sign. They span 0.43 eV, or 39% of r²SCAN+rVV10's value.", "log10_of_the_desorption_rate_per_s": {"about": "Only an estimate, which takes the binding energy for the barrier. Its prefactor of 1e16 per second is assumed, and could be off by two or three powers of ten. Each 0.1 eV of error in the energy is about another, and r²SCAN+rVV10 mostly binds too strongly, so the true rate is probably higher, and may lie outside the range. A reaction may come first.", "150 °C": {"r²SCAN+rVV10": 3, "range_over_the_functionals": [3, 8]}, "300 °C": {"r²SCAN+rVV10": 6, "range_over_the_functionals": [6, 10]}}, "in_r²SCAN+rVV10": {"geometry": {"about": "A bond here is a distance within 0.4 Å of the sum of two covalent radii, or 0.3 Å with H, and a partial one within about 0.7 Å.", "binding": "Its H is near enough to the surface's Ru for a long or partial bond.", "bonds_to_the_surface": {"adsorbate H (which had bonds to 1 C) to surface Ru": {"ang": [2.08], "bond_index_ICOBI": [0.05]}}, "height_of_its_lowest_C_over_the_outermost_O_ang": 1.53, "its_most_changed_bonds_free_and_adsorbed_ang": {"C–H": [[1.092, 1.119], [1.09, 1.11], [1.098, 1.093], [1.092, 1.094]], "Si–C": [[1.858, 1.868], [1.868, 1.861], [1.868, 1.865]]}, "largest_move_in_the_slab_but_for_H_ang": {"O": 0.04}, "shortest_distance_to_its_periodic_images_ang": 3.95}, "parts_of_the_energy_eV": {"straining_the_slab": 0.04, "straining_the_adsorbate": 0.09, "between_its_periodic_images_without_the_slab": -0.01, "joining_the_two_in_those_shapes": -1.22}, "rVV10's_term_within_the_whole_eV": -0.68, "bader_charges_e": {"net_on_the_adsorbate's_atoms": 0.06, "at_its_closest_bonds_before_and_after": {"adsorbate H (which had bonds to 1 C)": [0.01, -0.02], "surface Ru": [-0.01, 0.03]}}, "dipole_of_the_free_adsorbate_debye": 0.93, "work_function_clean_and_covered_eV": [5.29, 4.07], "d_band_centre_of_the_clean_site_from_the_fermi_level_eV": {"Ru": -1.64}, "other_relaxed_structures": [{"binding": "2 of its H are each bonded to 1 Ru of the surface.", "closest_bonds": ["adsorbate H (which had bonds to 1 C) to surface Ru, 2.06 Å", "adsorbate H (which had bonds to 1 C) to surface Ru, 2.06 Å"], "energy_from_the_same_zero_eV": -1.08}, {"binding": "Its O is bonded to 1 Ru of the surface. Within the slab 1 Ru–O bond opened and 1 Ru–O bond formed.", "closest_bonds": ["adsorbate O (which had bonds to 1 C and 1 Si) to surface Ru (which had 1 O among its neighbours), 2.36 Å"], "energy_from_the_same_zero_eV": -0.85}], "structure": {"about": "In Å, from the slab's nearest atom, with z along the outward normal.", "cell_ang": [[10.788, 0.0, 0.0], [-5.394, 9.343, 0.0], [0.0, 0.0, 31.0]], "adsorbate": ["Si 0.85 1.25 3.88", "C -0.40 2.49 4.51", "H -1.20 1.98 5.05", "H 0.06 3.21 5.19", "H -0.84 3.04 3.68", "C 1.66 0.35 5.29", "H 2.14 1.02 6.00", "H 2.42 -0.35 4.91", "H 0.92 -0.24 5.84", "C 0.06 0.02 2.72", "H -0.46 0.62 1.93", "H 0.83 -0.65 2.33", "H -0.73 -0.59 3.18", "C 2.54 4.35 3.17", "C 2.94 2.93 3.47", "O 2.01 1.99 2.94", "H 2.42 4.49 2.08", "H 1.57 4.61 3.60", "H 3.29 5.06 3.51", "H 3.92 2.71 3.02", "H 3.05 2.79 4.55"], "nearest_atoms_of_the_slab": ["Ru 0.00 0.00 0.00", "Ru 2.70 4.67 -0.03", "O 2.70 -1.56 1.20", "O 5.41 3.12 1.20", "O -0.02 3.13 1.18", "Ru -1.44 2.31 0.04", "Ru 1.28 -2.39 0.05", "Ru 1.45 2.29 0.09", "O -2.68 -1.56 1.20", "Ru -2.71 0.09 0.05", "Ru 3.99 2.29 0.04", "Ru 2.72 0.09 0.05", "Ru -0.01 4.77 0.05", "Ru 1.28 6.97 0.06", "Ru -1.26 -2.39 0.05", "Ru 5.40 4.76 0.06"]}}, "as_the_other_functionals_relaxed_it": {"rev-vdW-DF2": {"lattice_longer_by_percent": 0.5, "distance_from_its_H_to_Ru_ang": 2.09}, "vdW-DF2": {"lattice_longer_by_percent": 3.6, "distance_from_its_H_to_Ru_ang": 2.43}}, "orbital_levels_from_the_vacuum_eV": {"about": "An empty level within 1.2 eV of the vacuum is left out.", "r²SCAN+rVV10": {"free_adsorbate": {"highest_filled": -6.39}}}, "runs_below": "They are those on the slab with its adsorbate, and any that ran out of memory. The references' had like inputs, and are left out with their warnings. The first steps were stopped after six on purpose, which the DFT code can call a failure.", "run_times": ["run in the DFT code that needed more memory: 29 s on 8 vCPUs (AMD EPYC).", "relaxations with a learned potential, and not DFT (89 atoms): 34 s on one shared H100.", "search for poses with the learned potential PET-MAD-S 1.6.0 and D3 (89 atoms): 981 s on 16 vCPUs (AMD EPYC).", "r²SCAN+rVV10 first steps from several poses in the DFT code, 3 runs (89 atoms): 450 to 925 s each on 8 vCPUs (AMD EPYC).", "r²SCAN+rVV10 relaxation, 4 runs (89 atoms): 84 to 663 s each on 8 vCPUs (AMD EPYC).", "r²SCAN+rVV10 single point, 4 runs (89 atoms): 360 to 636 s each on 8 vCPUs (AMD EPYC).", "rev-vdW-DF2 relaxation (89 atoms): 509 s on 8 vCPUs (AMD EPYC).", "rev-vdW-DF2 single point (89 atoms): 132 s on 8 vCPUs (AMD EPYC).", "vdW-DF2 relaxation (89 atoms): 450 s on 8 vCPUs (AMD EPYC).", "vdW-DF2 single point (89 atoms): 79 s on 16 vCPUs (AMD EPYC)."]}